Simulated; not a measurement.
{"series": "N atoms in place of O in amorphous In–Ga–Zn oxides with In:Ga = 1:2", "what_changes": "Zn's share of the cations, and the rate of cooling where the members' names differ in it", "about": "These values are gathered from the members' own records, and the series may have further members that aren't given here. A pair of members is compared in the methods that have both. The methods disagree on it if two put it in opposite orders, each by more than any stated margin, and it's otherwise too close to tell if one is within that margin. Signs are counted likewise. A percentage is null where the mean size is within the margin. Agreement between methods doesn't show that they're right.", "quantities": [{"quantity": "the mean over sites of the level (+1/−1) from the conduction edge, in eV", "methods_and_checks": ["Plane-wave PAW DFT in our DFT code, in periodic amorphous cells of about 72 metal atoms that a learned potential quenched and r²SCAN relaxed. r²SCAN found the structures, and the hybrids are single points there. DD-PBE0 has 1/ε∞ of exact exchange, and HISS is a double range-separated hybrid. Each site is an O that was chosen at random, apart from its cell's others. \"HSE06, relaxed\" is no single point, but has each structure converged again in HSE06. At each charge DFT relaxed starting structures about the site. Where a first round of those gave a form of the wanted sort, with an even number of electrons, a learned potential proposed more. The lowest form of that sort was taken, which needn't be the lowest in the cell. Where hops were searched, it then settled, step by step, into any lower minimum that it reaches with its charge kept, either over less than 0.2 eV or, if that minimum is no hop away, by a way no higher than its lowest hop. The film wasn't annealed about it. At −1 it's the ion N³⁻ at the chosen O's site, or within 2.5 Å of it. At 0 that N has one hole, and at +1 it's bonded to a neighbouring O, wherever the two then lie. A lone N with two holes, or one that is bonded to several O, wasn't searched. A single hole counts as trapped if two atoms have at least 0.45 of its spin in r²SCAN, by Hirshfeld's moments. r²SCAN tends to spread a hole, and to distort the film too little about it. It may find none where a hybrid would, and the hybrids' single points may bind one too weakly. That, or a missed form, would make the correlation energy U too low. A formation energy has the Fermi level at the same method's conduction edge, counts N from ½N₂ and O from ½O₂ at rest, and has Kumagai and Oba's correction for a charge's images. A level (q/q′) is the Fermi level at which those charges' lowest forms tie. Unless they say otherwise, levels are counted from the same method's conduction edge in the perfect cell, with its atoms at rest, so a positive one is in the band. The valence edge is that cell's highest filled level, and a level under it means that the holes would rather be in the band. Two charges' forms may lie at different places, and what is calculated from both then includes the energy of that move. A site that has no such form, as one that traps nothing, has no value. Two sites that lead to one form count once. The methods share their sites, so they can agree on a difference that is only the sites' scatter. At 30 sites of ten such defects in three compositions, r²SCAN's search was repeated with up to twice the starts and other random shakes. Of their 55 forms, 51 kept their energy within 0.05 eV. The other four differed by 0.3 to 0.5 eV (20 to 35% of r²SCAN's mean gap), two each way, so a search can miss a lower form. In cells four times as large, relaxed again in r²SCAN at the lower cutoff and with no new search, 55 formation energies moved by 0.13 eV, and 39 levels by 0.12 (root mean squares; both about 9% of that gap). Those of charged added O, of two holes and of two trapped electrons moved by up to 0.5. At the same structures, 16 r²SCAN levels differed in VASP by 0.04 eV, and 47 formation energies by 0.08 (root mean squares; 3 and 6% of that gap). From each method's conduction edge, 27 two-electron levels of added O, and of N, F or Cl in an O's place, lay on average 0.60 eV higher in r²SCAN than in the RPA with G₀W₀'s edge, and 0.42 higher in HSE06 (20 and 14% of G₀W₀'s gap). DD-PBE0's and HISS's differed from the RPA's by 2 and 4% of it (root mean squares). No energy or level of this defect in an amorphous film was compared with a measurement, so those and their trends with composition are unchecked. In crystals, the enthalpies of making Zn₃N₂, GaN and InN from their metals' oxides and N₂, with O₂ given off, were compared with measured ones, at 298 K and with r²SCAN's harmonic modes. HSE06's were 8% too low (0.39 eV for each N; a root mean square), which misses our bar of 0.2 eV, DD-PBE0's 8%, r²SCAN's 6% and HISS's 3%. HSE06's changes between metals were off by 22% of the measured changes, within our bar of 50%. In crystalline ZnO, the (0/−1) level's depth under the conduction edge was compared with a measured optical threshold. HSE06's was 45% too shallow (0.95 eV), which misses our bar of 0.3 eV, r²SCAN's 72%, DD-PBE0's 30% and HISS's 27%, though a threshold can overstate a level's depth. There HSE06 puts most of the neutral form's hole on N, as is observed. The level's change between oxides is unchecked. HSE06's gap of amorphous InGaZnO₄ is 21% under measured ones, and DD-PBE0's and HISS's are 8 to 9% over."], "members": [{"member": "In:Ga:Zn = 1:2:0, cooled at 10 K/ps", "note": "Over 15 of 16 sites, with a standard error of about 0.05.", "r²SCAN": -0.87, "HSE06": -1.05, "DD-PBE0": -1.49, "HISS": -1.47, "HSE06, relaxed": -1.07}, {"member": "In:Ga:Zn = 1:2:1, cooled at 10 K/ps", "note": "Over 16 of 16 sites, with a standard error of about 0.06.", "r²SCAN": -0.76, "HSE06": -0.97, "DD-PBE0": -1.43, "HISS": -1.4, "HSE06, relaxed": -0.99}], "agreement": {"margin": 0.08, "all methods": {"on_each_member's_sign": {"agree": 2, "disagree": 0}, "on_each_pair's_order": {"agree": 0, "disagree": 0, "too_close_to_tell": 1}}, "HSE06 against r²SCAN": {"on_each_member's_sign": {"agree": 2, "disagree": 0}, "on_each_pair's_order": {"agree": 0, "disagree": 0, "too_close_to_tell": 1}, "mean_difference": -0.195, "mean_absolute_difference_as_percent_of_the_mean_size": 23.9, "mean_absolute_difference_in_changes_between_members_as_percent_of_their_mean_size": 27.3}, "DD-PBE0 against r²SCAN": {"on_each_member's_sign": {"agree": 2, "disagree": 0}, "on_each_pair's_order": {"agree": 0, "disagree": 0, "too_close_to_tell": 1}, "mean_difference": -0.645, "mean_absolute_difference_as_percent_of_the_mean_size": 79.1, "mean_absolute_difference_in_changes_between_members_as_percent_of_their_mean_size": 45.5}, "HISS against r²SCAN": {"on_each_member's_sign": {"agree": 2, "disagree": 0}, "on_each_pair's_order": {"agree": 0, "disagree": 0, "too_close_to_tell": 1}, "mean_difference": -0.62, "mean_absolute_difference_as_percent_of_the_mean_size": 76.1, "mean_absolute_difference_in_changes_between_members_as_percent_of_their_mean_size": 36.4}, "HSE06, relaxed against r²SCAN": {"on_each_member's_sign": {"agree": 2, "disagree": 0}, "on_each_pair's_order": {"agree": 0, "disagree": 0, "too_close_to_tell": 1}, "mean_difference": -0.215, "mean_absolute_difference_as_percent_of_the_mean_size": 26.4, "mean_absolute_difference_in_changes_between_members_as_percent_of_their_mean_size": 27.3}}}, {"quantity": "the mean over sites of the level (+1/0) from the conduction edge, in eV", "methods_and_checks": ["Plane-wave PAW DFT in our DFT code, in periodic amorphous cells of about 72 metal atoms that a learned potential quenched and r²SCAN relaxed. r²SCAN found the structures, and the hybrids are single points there. DD-PBE0 has 1/ε∞ of exact exchange, and HISS is a double range-separated hybrid. Each site is an O that was chosen at random, apart from its cell's others. \"HSE06, relaxed\" is no single point, but has each structure converged again in HSE06. At each charge DFT relaxed starting structures about the site. Where a first round of those gave a form of the wanted sort, with an even number of electrons, a learned potential proposed more. The lowest form of that sort was taken, which needn't be the lowest in the cell. Where hops were searched, it then settled, step by step, into any lower minimum that it reaches with its charge kept, either over less than 0.2 eV or, if that minimum is no hop away, by a way no higher than its lowest hop. The film wasn't annealed about it. At −1 it's the ion N³⁻ at the chosen O's site, or within 2.5 Å of it. At 0 that N has one hole, and at +1 it's bonded to a neighbouring O, wherever the two then lie. A lone N with two holes, or one that is bonded to several O, wasn't searched. A single hole counts as trapped if two atoms have at least 0.45 of its spin in r²SCAN, by Hirshfeld's moments. r²SCAN tends to spread a hole, and to distort the film too little about it. It may find none where a hybrid would, and the hybrids' single points may bind one too weakly. That, or a missed form, would make the correlation energy U too low. A formation energy has the Fermi level at the same method's conduction edge, counts N from ½N₂ and O from ½O₂ at rest, and has Kumagai and Oba's correction for a charge's images. A level (q/q′) is the Fermi level at which those charges' lowest forms tie. Unless they say otherwise, levels are counted from the same method's conduction edge in the perfect cell, with its atoms at rest, so a positive one is in the band. The valence edge is that cell's highest filled level, and a level under it means that the holes would rather be in the band. Two charges' forms may lie at different places, and what is calculated from both then includes the energy of that move. A site that has no such form, as one that traps nothing, has no value. Two sites that lead to one form count once. The methods share their sites, so they can agree on a difference that is only the sites' scatter. At 30 sites of ten such defects in three compositions, r²SCAN's search was repeated with up to twice the starts and other random shakes. Of their 55 forms, 51 kept their energy within 0.05 eV. The other four differed by 0.3 to 0.5 eV (20 to 35% of r²SCAN's mean gap), two each way, so a search can miss a lower form. In cells four times as large, relaxed again in r²SCAN at the lower cutoff and with no new search, 55 formation energies moved by 0.13 eV, and 39 levels by 0.12 (root mean squares; both about 9% of that gap). Those of charged added O, of two holes and of two trapped electrons moved by up to 0.5. At the same structures, 16 r²SCAN levels differed in VASP by 0.04 eV, and 47 formation energies by 0.08 (root mean squares; 3 and 6% of that gap). From each method's conduction edge, 27 two-electron levels of added O, and of N, F or Cl in an O's place, lay on average 0.60 eV higher in r²SCAN than in the RPA with G₀W₀'s edge, and 0.42 higher in HSE06 (20 and 14% of G₀W₀'s gap). DD-PBE0's and HISS's differed from the RPA's by 2 and 4% of it (root mean squares). No energy or level of this defect in an amorphous film was compared with a measurement, so those and their trends with composition are unchecked. In crystals, the enthalpies of making Zn₃N₂, GaN and InN from their metals' oxides and N₂, with O₂ given off, were compared with measured ones, at 298 K and with r²SCAN's harmonic modes. HSE06's were 8% too low (0.39 eV for each N; a root mean square), which misses our bar of 0.2 eV, DD-PBE0's 8%, r²SCAN's 6% and HISS's 3%. HSE06's changes between metals were off by 22% of the measured changes, within our bar of 50%. In crystalline ZnO, the (0/−1) level's depth under the conduction edge was compared with a measured optical threshold. HSE06's was 45% too shallow (0.95 eV), which misses our bar of 0.3 eV, r²SCAN's 72%, DD-PBE0's 30% and HISS's 27%, though a threshold can overstate a level's depth. There HSE06 puts most of the neutral form's hole on N, as is observed. The level's change between oxides is unchecked. HSE06's gap of amorphous InGaZnO₄ is 21% under measured ones, and DD-PBE0's and HISS's are 8 to 9% over."], "members": [{"member": "In:Ga:Zn = 1:2:0, cooled at 10 K/ps", "note": "Over 16 of 16 sites, with a standard error of about 0.12.", "r²SCAN": -0.89, "HSE06": -0.94, "DD-PBE0": -1.41, "HISS": -1.48, "HSE06, relaxed": -0.95}, {"member": "In:Ga:Zn = 1:2:1, cooled at 10 K/ps", "note": "Over 15 of 16 sites, with a standard error of about 0.14.", "r²SCAN": -0.92, "HSE06": -0.99, "DD-PBE0": -1.48, "HISS": -1.58, "HSE06, relaxed": -1.01}], "agreement": {"margin": 0.19, "all methods": {"on_each_member's_sign": {"agree": 2, "disagree": 0}, "on_each_pair's_order": {"agree": 0, "disagree": 0, "too_close_to_tell": 1}}, "HSE06 against r²SCAN": {"on_each_member's_sign": {"agree": 2, "disagree": 0}, "on_each_pair's_order": {"agree": 0, "disagree": 0, "too_close_to_tell": 1}, "mean_difference": -0.06, "mean_absolute_difference_as_percent_of_the_mean_size": 6.6, "mean_absolute_difference_in_changes_between_members_as_percent_of_their_mean_size": null}, "DD-PBE0 against r²SCAN": {"on_each_member's_sign": {"agree": 2, "disagree": 0}, "on_each_pair's_order": {"agree": 0, "disagree": 0, "too_close_to_tell": 1}, "mean_difference": -0.54, "mean_absolute_difference_as_percent_of_the_mean_size": 59.7, "mean_absolute_difference_in_changes_between_members_as_percent_of_their_mean_size": null}, "HISS against r²SCAN": {"on_each_member's_sign": {"agree": 2, "disagree": 0}, "on_each_pair's_order": {"agree": 0, "disagree": 0, "too_close_to_tell": 1}, "mean_difference": -0.625, "mean_absolute_difference_as_percent_of_the_mean_size": 69.1, "mean_absolute_difference_in_changes_between_members_as_percent_of_their_mean_size": null}, "HSE06, relaxed against r²SCAN": {"on_each_member's_sign": {"agree": 2, "disagree": 0}, "on_each_pair's_order": {"agree": 0, "disagree": 0, "too_close_to_tell": 1}, "mean_difference": -0.075, "mean_absolute_difference_as_percent_of_the_mean_size": 8.3, "mean_absolute_difference_in_changes_between_members_as_percent_of_their_mean_size": null}}}, {"quantity": "the mean over sites of the level (0/−1) from the conduction edge, in eV", "methods_and_checks": ["Plane-wave PAW DFT in our DFT code, in periodic amorphous cells of about 72 metal atoms that a learned potential quenched and r²SCAN relaxed. r²SCAN found the structures, and the hybrids are single points there. DD-PBE0 has 1/ε∞ of exact exchange, and HISS is a double range-separated hybrid. Each site is an O that was chosen at random, apart from its cell's others. \"HSE06, relaxed\" is no single point, but has each structure converged again in HSE06. At each charge DFT relaxed starting structures about the site. Where a first round of those gave a form of the wanted sort, with an even number of electrons, a learned potential proposed more. The lowest form of that sort was taken, which needn't be the lowest in the cell. Where hops were searched, it then settled, step by step, into any lower minimum that it reaches with its charge kept, either over less than 0.2 eV or, if that minimum is no hop away, by a way no higher than its lowest hop. The film wasn't annealed about it. At −1 it's the ion N³⁻ at the chosen O's site, or within 2.5 Å of it. At 0 that N has one hole, and at +1 it's bonded to a neighbouring O, wherever the two then lie. A lone N with two holes, or one that is bonded to several O, wasn't searched. A single hole counts as trapped if two atoms have at least 0.45 of its spin in r²SCAN, by Hirshfeld's moments. r²SCAN tends to spread a hole, and to distort the film too little about it. It may find none where a hybrid would, and the hybrids' single points may bind one too weakly. That, or a missed form, would make the correlation energy U too low. A formation energy has the Fermi level at the same method's conduction edge, counts N from ½N₂ and O from ½O₂ at rest, and has Kumagai and Oba's correction for a charge's images. A level (q/q′) is the Fermi level at which those charges' lowest forms tie. Unless they say otherwise, levels are counted from the same method's conduction edge in the perfect cell, with its atoms at rest, so a positive one is in the band. The valence edge is that cell's highest filled level, and a level under it means that the holes would rather be in the band. Two charges' forms may lie at different places, and what is calculated from both then includes the energy of that move. A site that has no such form, as one that traps nothing, has no value. Two sites that lead to one form count once. The methods share their sites, so they can agree on a difference that is only the sites' scatter. At 30 sites of ten such defects in three compositions, r²SCAN's search was repeated with up to twice the starts and other random shakes. Of their 55 forms, 51 kept their energy within 0.05 eV. The other four differed by 0.3 to 0.5 eV (20 to 35% of r²SCAN's mean gap), two each way, so a search can miss a lower form. In cells four times as large, relaxed again in r²SCAN at the lower cutoff and with no new search, 55 formation energies moved by 0.13 eV, and 39 levels by 0.12 (root mean squares; both about 9% of that gap). Those of charged added O, of two holes and of two trapped electrons moved by up to 0.5. At the same structures, 16 r²SCAN levels differed in VASP by 0.04 eV, and 47 formation energies by 0.08 (root mean squares; 3 and 6% of that gap). From each method's conduction edge, 27 two-electron levels of added O, and of N, F or Cl in an O's place, lay on average 0.60 eV higher in r²SCAN than in the RPA with G₀W₀'s edge, and 0.42 higher in HSE06 (20 and 14% of G₀W₀'s gap). DD-PBE0's and HISS's differed from the RPA's by 2 and 4% of it (root mean squares). No energy or level of this defect in an amorphous film was compared with a measurement, so those and their trends with composition are unchecked. In crystals, the enthalpies of making Zn₃N₂, GaN and InN from their metals' oxides and N₂, with O₂ given off, were compared with measured ones, at 298 K and with r²SCAN's harmonic modes. HSE06's were 8% too low (0.39 eV for each N; a root mean square), which misses our bar of 0.2 eV, DD-PBE0's 8%, r²SCAN's 6% and HISS's 3%. HSE06's changes between metals were off by 22% of the measured changes, within our bar of 50%. In crystalline ZnO, the (0/−1) level's depth under the conduction edge was compared with a measured optical threshold. HSE06's was 45% too shallow (0.95 eV), which misses our bar of 0.3 eV, r²SCAN's 72%, DD-PBE0's 30% and HISS's 27%, though a threshold can overstate a level's depth. There HSE06 puts most of the neutral form's hole on N, as is observed. The level's change between oxides is unchecked. HSE06's gap of amorphous InGaZnO₄ is 21% under measured ones, and DD-PBE0's and HISS's are 8 to 9% over."], "members": [{"member": "In:Ga:Zn = 1:2:0, cooled at 10 K/ps", "note": "Over 15 of 16 sites, with a standard error of about 0.16.", "r²SCAN": -0.84, "HSE06": -1.15, "DD-PBE0": -1.57, "HISS": -1.44, "HSE06, relaxed": -1.19}, {"member": "In:Ga:Zn = 1:2:1, cooled at 10 K/ps", "note": "Over 15 of 16 sites, with a standard error of about 0.10.", "r²SCAN": -0.61, "HSE06": -0.95, "DD-PBE0": -1.38, "HISS": -1.23, "HSE06, relaxed": -0.99}], "agreement": {"margin": 0.22, "all methods": {"on_each_member's_sign": {"agree": 2, "disagree": 0}, "on_each_pair's_order": {"agree": 0, "disagree": 0, "too_close_to_tell": 1}}, "HSE06 against r²SCAN": {"on_each_member's_sign": {"agree": 2, "disagree": 0}, "on_each_pair's_order": {"agree": 0, "disagree": 0, "too_close_to_tell": 1}, "mean_difference": -0.325, "mean_absolute_difference_as_percent_of_the_mean_size": 44.8, "mean_absolute_difference_in_changes_between_members_as_percent_of_their_mean_size": 13.0}, "DD-PBE0 against r²SCAN": {"on_each_member's_sign": {"agree": 2, "disagree": 0}, "on_each_pair's_order": {"agree": 0, "disagree": 0, "too_close_to_tell": 1}, "mean_difference": -0.75, "mean_absolute_difference_as_percent_of_the_mean_size": 103.4, "mean_absolute_difference_in_changes_between_members_as_percent_of_their_mean_size": 17.4}, "HISS against r²SCAN": {"on_each_member's_sign": {"agree": 2, "disagree": 0}, "on_each_pair's_order": {"agree": 0, "disagree": 0, "too_close_to_tell": 1}, "mean_difference": -0.61, "mean_absolute_difference_as_percent_of_the_mean_size": 84.1, "mean_absolute_difference_in_changes_between_members_as_percent_of_their_mean_size": 8.7}, "HSE06, relaxed against r²SCAN": {"on_each_member's_sign": {"agree": 2, "disagree": 0}, "on_each_pair's_order": {"agree": 0, "disagree": 0, "too_close_to_tell": 1}, "mean_difference": -0.365, "mean_absolute_difference_as_percent_of_the_mean_size": 50.3, "mean_absolute_difference_in_changes_between_members_as_percent_of_their_mean_size": 13.0}}}, {"quantity": "the mean over sites of the level (+1/−1) over the valence edge, in eV", "methods_and_checks": ["Plane-wave PAW DFT in our DFT code, in periodic amorphous cells of about 72 metal atoms that a learned potential quenched and r²SCAN relaxed. r²SCAN found the structures, and the hybrids are single points there. DD-PBE0 has 1/ε∞ of exact exchange, and HISS is a double range-separated hybrid. Each site is an O that was chosen at random, apart from its cell's others. \"HSE06, relaxed\" is no single point, but has each structure converged again in HSE06. At each charge DFT relaxed starting structures about the site. Where a first round of those gave a form of the wanted sort, with an even number of electrons, a learned potential proposed more. The lowest form of that sort was taken, which needn't be the lowest in the cell. Where hops were searched, it then settled, step by step, into any lower minimum that it reaches with its charge kept, either over less than 0.2 eV or, if that minimum is no hop away, by a way no higher than its lowest hop. The film wasn't annealed about it. At −1 it's the ion N³⁻ at the chosen O's site, or within 2.5 Å of it. At 0 that N has one hole, and at +1 it's bonded to a neighbouring O, wherever the two then lie. A lone N with two holes, or one that is bonded to several O, wasn't searched. A single hole counts as trapped if two atoms have at least 0.45 of its spin in r²SCAN, by Hirshfeld's moments. r²SCAN tends to spread a hole, and to distort the film too little about it. It may find none where a hybrid would, and the hybrids' single points may bind one too weakly. That, or a missed form, would make the correlation energy U too low. A formation energy has the Fermi level at the same method's conduction edge, counts N from ½N₂ and O from ½O₂ at rest, and has Kumagai and Oba's correction for a charge's images. A level (q/q′) is the Fermi level at which those charges' lowest forms tie. Unless they say otherwise, levels are counted from the same method's conduction edge in the perfect cell, with its atoms at rest, so a positive one is in the band. The valence edge is that cell's highest filled level, and a level under it means that the holes would rather be in the band. Two charges' forms may lie at different places, and what is calculated from both then includes the energy of that move. A site that has no such form, as one that traps nothing, has no value. Two sites that lead to one form count once. The methods share their sites, so they can agree on a difference that is only the sites' scatter. At 30 sites of ten such defects in three compositions, r²SCAN's search was repeated with up to twice the starts and other random shakes. Of their 55 forms, 51 kept their energy within 0.05 eV. The other four differed by 0.3 to 0.5 eV (20 to 35% of r²SCAN's mean gap), two each way, so a search can miss a lower form. In cells four times as large, relaxed again in r²SCAN at the lower cutoff and with no new search, 55 formation energies moved by 0.13 eV, and 39 levels by 0.12 (root mean squares; both about 9% of that gap). Those of charged added O, of two holes and of two trapped electrons moved by up to 0.5. At the same structures, 16 r²SCAN levels differed in VASP by 0.04 eV, and 47 formation energies by 0.08 (root mean squares; 3 and 6% of that gap). From each method's conduction edge, 27 two-electron levels of added O, and of N, F or Cl in an O's place, lay on average 0.60 eV higher in r²SCAN than in the RPA with G₀W₀'s edge, and 0.42 higher in HSE06 (20 and 14% of G₀W₀'s gap). DD-PBE0's and HISS's differed from the RPA's by 2 and 4% of it (root mean squares). No energy or level of this defect in an amorphous film was compared with a measurement, so those and their trends with composition are unchecked. In crystals, the enthalpies of making Zn₃N₂, GaN and InN from their metals' oxides and N₂, with O₂ given off, were compared with measured ones, at 298 K and with r²SCAN's harmonic modes. HSE06's were 8% too low (0.39 eV for each N; a root mean square), which misses our bar of 0.2 eV, DD-PBE0's 8%, r²SCAN's 6% and HISS's 3%. HSE06's changes between metals were off by 22% of the measured changes, within our bar of 50%. In crystalline ZnO, the (0/−1) level's depth under the conduction edge was compared with a measured optical threshold. HSE06's was 45% too shallow (0.95 eV), which misses our bar of 0.3 eV, r²SCAN's 72%, DD-PBE0's 30% and HISS's 27%, though a threshold can overstate a level's depth. There HSE06 puts most of the neutral form's hole on N, as is observed. The level's change between oxides is unchecked. HSE06's gap of amorphous InGaZnO₄ is 21% under measured ones, and DD-PBE0's and HISS's are 8 to 9% over."], "members": [{"member": "In:Ga:Zn = 1:2:0, cooled at 10 K/ps", "note": "Over 15 of 16 sites, with a standard error of about 0.06.", "r²SCAN": 0.97, "HSE06": 1.86, "DD-PBE0": 2.45, "HISS": 2.43, "HSE06, relaxed": 1.89}, {"member": "In:Ga:Zn = 1:2:1, cooled at 10 K/ps", "note": "Over 16 of 16 sites, with a standard error of about 0.06.", "r²SCAN": 0.83, "HSE06": 1.77, "DD-PBE0": 2.38, "HISS": 2.28, "HSE06, relaxed": 1.79}], "agreement": {"margin": 0.09, "all methods": {"on_each_member's_sign": {"agree": 2, "disagree": 0}, "on_each_pair's_order": {"agree": 0, "disagree": 0, "too_close_to_tell": 1}}, "HSE06 against r²SCAN": {"on_each_member's_sign": {"agree": 2, "disagree": 0}, "on_each_pair's_order": {"agree": 0, "disagree": 0, "too_close_to_tell": 1}, "mean_difference": 0.915, "mean_absolute_difference_as_percent_of_the_mean_size": 101.7, "mean_absolute_difference_in_changes_between_members_as_percent_of_their_mean_size": 35.7}, "DD-PBE0 against r²SCAN": {"on_each_member's_sign": {"agree": 2, "disagree": 0}, "on_each_pair's_order": {"agree": 0, "disagree": 0, "too_close_to_tell": 1}, "mean_difference": 1.52, "mean_absolute_difference_as_percent_of_the_mean_size": 168.3, "mean_absolute_difference_in_changes_between_members_as_percent_of_their_mean_size": 50.0}, "HISS against r²SCAN": {"on_each_member's_sign": {"agree": 2, "disagree": 0}, "on_each_pair's_order": {"agree": 1, "disagree": 0}, "mean_difference": 1.46, "mean_absolute_difference_as_percent_of_the_mean_size": 161.7, "mean_absolute_difference_in_changes_between_members_as_percent_of_their_mean_size": 7.1}, "HSE06, relaxed against r²SCAN": {"on_each_member's_sign": {"agree": 2, "disagree": 0}, "on_each_pair's_order": {"agree": 1, "disagree": 0}, "mean_difference": 0.94, "mean_absolute_difference_as_percent_of_the_mean_size": 104.4, "mean_absolute_difference_in_changes_between_members_as_percent_of_their_mean_size": 28.6}}}, {"quantity": "the mean over sites of the level (+1/0) over the valence edge, in eV", "methods_and_checks": ["Plane-wave PAW DFT in our DFT code, in periodic amorphous cells of about 72 metal atoms that a learned potential quenched and r²SCAN relaxed. r²SCAN found the structures, and the hybrids are single points there. DD-PBE0 has 1/ε∞ of exact exchange, and HISS is a double range-separated hybrid. Each site is an O that was chosen at random, apart from its cell's others. \"HSE06, relaxed\" is no single point, but has each structure converged again in HSE06. At each charge DFT relaxed starting structures about the site. Where a first round of those gave a form of the wanted sort, with an even number of electrons, a learned potential proposed more. The lowest form of that sort was taken, which needn't be the lowest in the cell. Where hops were searched, it then settled, step by step, into any lower minimum that it reaches with its charge kept, either over less than 0.2 eV or, if that minimum is no hop away, by a way no higher than its lowest hop. The film wasn't annealed about it. At −1 it's the ion N³⁻ at the chosen O's site, or within 2.5 Å of it. At 0 that N has one hole, and at +1 it's bonded to a neighbouring O, wherever the two then lie. A lone N with two holes, or one that is bonded to several O, wasn't searched. A single hole counts as trapped if two atoms have at least 0.45 of its spin in r²SCAN, by Hirshfeld's moments. r²SCAN tends to spread a hole, and to distort the film too little about it. It may find none where a hybrid would, and the hybrids' single points may bind one too weakly. That, or a missed form, would make the correlation energy U too low. A formation energy has the Fermi level at the same method's conduction edge, counts N from ½N₂ and O from ½O₂ at rest, and has Kumagai and Oba's correction for a charge's images. A level (q/q′) is the Fermi level at which those charges' lowest forms tie. Unless they say otherwise, levels are counted from the same method's conduction edge in the perfect cell, with its atoms at rest, so a positive one is in the band. The valence edge is that cell's highest filled level, and a level under it means that the holes would rather be in the band. Two charges' forms may lie at different places, and what is calculated from both then includes the energy of that move. A site that has no such form, as one that traps nothing, has no value. Two sites that lead to one form count once. The methods share their sites, so they can agree on a difference that is only the sites' scatter. At 30 sites of ten such defects in three compositions, r²SCAN's search was repeated with up to twice the starts and other random shakes. Of their 55 forms, 51 kept their energy within 0.05 eV. The other four differed by 0.3 to 0.5 eV (20 to 35% of r²SCAN's mean gap), two each way, so a search can miss a lower form. In cells four times as large, relaxed again in r²SCAN at the lower cutoff and with no new search, 55 formation energies moved by 0.13 eV, and 39 levels by 0.12 (root mean squares; both about 9% of that gap). Those of charged added O, of two holes and of two trapped electrons moved by up to 0.5. At the same structures, 16 r²SCAN levels differed in VASP by 0.04 eV, and 47 formation energies by 0.08 (root mean squares; 3 and 6% of that gap). From each method's conduction edge, 27 two-electron levels of added O, and of N, F or Cl in an O's place, lay on average 0.60 eV higher in r²SCAN than in the RPA with G₀W₀'s edge, and 0.42 higher in HSE06 (20 and 14% of G₀W₀'s gap). DD-PBE0's and HISS's differed from the RPA's by 2 and 4% of it (root mean squares). No energy or level of this defect in an amorphous film was compared with a measurement, so those and their trends with composition are unchecked. In crystals, the enthalpies of making Zn₃N₂, GaN and InN from their metals' oxides and N₂, with O₂ given off, were compared with measured ones, at 298 K and with r²SCAN's harmonic modes. HSE06's were 8% too low (0.39 eV for each N; a root mean square), which misses our bar of 0.2 eV, DD-PBE0's 8%, r²SCAN's 6% and HISS's 3%. HSE06's changes between metals were off by 22% of the measured changes, within our bar of 50%. In crystalline ZnO, the (0/−1) level's depth under the conduction edge was compared with a measured optical threshold. HSE06's was 45% too shallow (0.95 eV), which misses our bar of 0.3 eV, r²SCAN's 72%, DD-PBE0's 30% and HISS's 27%, though a threshold can overstate a level's depth. There HSE06 puts most of the neutral form's hole on N, as is observed. The level's change between oxides is unchecked. HSE06's gap of amorphous InGaZnO₄ is 21% under measured ones, and DD-PBE0's and HISS's are 8 to 9% over."], "members": [{"member": "In:Ga:Zn = 1:2:0, cooled at 10 K/ps", "note": "Over 16 of 16 sites, with a standard error of about 0.13.", "r²SCAN": 0.96, "HSE06": 1.98, "DD-PBE0": 2.54, "HISS": 2.41, "HSE06, relaxed": 2.02}, {"member": "In:Ga:Zn = 1:2:1, cooled at 10 K/ps", "note": "Over 15 of 16 sites, with a standard error of about 0.14.", "r²SCAN": 0.66, "HSE06": 1.74, "DD-PBE0": 2.31, "HISS": 2.08, "HSE06, relaxed": 1.76}], "agreement": {"margin": 0.19, "all methods": {"on_each_member's_sign": {"agree": 2, "disagree": 0}, "on_each_pair's_order": {"agree": 1, "disagree": 0}}, "HSE06 against r²SCAN": {"on_each_member's_sign": {"agree": 2, "disagree": 0}, "on_each_pair's_order": {"agree": 1, "disagree": 0}, "mean_difference": 1.05, "mean_absolute_difference_as_percent_of_the_mean_size": 129.6, "mean_absolute_difference_in_changes_between_members_as_percent_of_their_mean_size": 20.0}, "DD-PBE0 against r²SCAN": {"on_each_member's_sign": {"agree": 2, "disagree": 0}, "on_each_pair's_order": {"agree": 1, "disagree": 0}, "mean_difference": 1.61, "mean_absolute_difference_as_percent_of_the_mean_size": 199.4, "mean_absolute_difference_in_changes_between_members_as_percent_of_their_mean_size": 23.3}, "HISS against r²SCAN": {"on_each_member's_sign": {"agree": 2, "disagree": 0}, "on_each_pair's_order": {"agree": 1, "disagree": 0}, "mean_difference": 1.44, "mean_absolute_difference_as_percent_of_the_mean_size": 177.2, "mean_absolute_difference_in_changes_between_members_as_percent_of_their_mean_size": 10.0}, "HSE06, relaxed against r²SCAN": {"on_each_member's_sign": {"agree": 2, "disagree": 0}, "on_each_pair's_order": {"agree": 1, "disagree": 0}, "mean_difference": 1.08, "mean_absolute_difference_as_percent_of_the_mean_size": 133.3, "mean_absolute_difference_in_changes_between_members_as_percent_of_their_mean_size": 13.3}}}, {"quantity": "the mean over sites of the level (0/−1) over the valence edge, in eV", "methods_and_checks": ["Plane-wave PAW DFT in our DFT code, in periodic amorphous cells of about 72 metal atoms that a learned potential quenched and r²SCAN relaxed. r²SCAN found the structures, and the hybrids are single points there. DD-PBE0 has 1/ε∞ of exact exchange, and HISS is a double range-separated hybrid. Each site is an O that was chosen at random, apart from its cell's others. \"HSE06, relaxed\" is no single point, but has each structure converged again in HSE06. At each charge DFT relaxed starting structures about the site. Where a first round of those gave a form of the wanted sort, with an even number of electrons, a learned potential proposed more. The lowest form of that sort was taken, which needn't be the lowest in the cell. Where hops were searched, it then settled, step by step, into any lower minimum that it reaches with its charge kept, either over less than 0.2 eV or, if that minimum is no hop away, by a way no higher than its lowest hop. The film wasn't annealed about it. At −1 it's the ion N³⁻ at the chosen O's site, or within 2.5 Å of it. At 0 that N has one hole, and at +1 it's bonded to a neighbouring O, wherever the two then lie. A lone N with two holes, or one that is bonded to several O, wasn't searched. A single hole counts as trapped if two atoms have at least 0.45 of its spin in r²SCAN, by Hirshfeld's moments. r²SCAN tends to spread a hole, and to distort the film too little about it. It may find none where a hybrid would, and the hybrids' single points may bind one too weakly. That, or a missed form, would make the correlation energy U too low. A formation energy has the Fermi level at the same method's conduction edge, counts N from ½N₂ and O from ½O₂ at rest, and has Kumagai and Oba's correction for a charge's images. A level (q/q′) is the Fermi level at which those charges' lowest forms tie. Unless they say otherwise, levels are counted from the same method's conduction edge in the perfect cell, with its atoms at rest, so a positive one is in the band. The valence edge is that cell's highest filled level, and a level under it means that the holes would rather be in the band. Two charges' forms may lie at different places, and what is calculated from both then includes the energy of that move. A site that has no such form, as one that traps nothing, has no value. Two sites that lead to one form count once. The methods share their sites, so they can agree on a difference that is only the sites' scatter. At 30 sites of ten such defects in three compositions, r²SCAN's search was repeated with up to twice the starts and other random shakes. Of their 55 forms, 51 kept their energy within 0.05 eV. The other four differed by 0.3 to 0.5 eV (20 to 35% of r²SCAN's mean gap), two each way, so a search can miss a lower form. In cells four times as large, relaxed again in r²SCAN at the lower cutoff and with no new search, 55 formation energies moved by 0.13 eV, and 39 levels by 0.12 (root mean squares; both about 9% of that gap). Those of charged added O, of two holes and of two trapped electrons moved by up to 0.5. At the same structures, 16 r²SCAN levels differed in VASP by 0.04 eV, and 47 formation energies by 0.08 (root mean squares; 3 and 6% of that gap). From each method's conduction edge, 27 two-electron levels of added O, and of N, F or Cl in an O's place, lay on average 0.60 eV higher in r²SCAN than in the RPA with G₀W₀'s edge, and 0.42 higher in HSE06 (20 and 14% of G₀W₀'s gap). DD-PBE0's and HISS's differed from the RPA's by 2 and 4% of it (root mean squares). No energy or level of this defect in an amorphous film was compared with a measurement, so those and their trends with composition are unchecked. In crystals, the enthalpies of making Zn₃N₂, GaN and InN from their metals' oxides and N₂, with O₂ given off, were compared with measured ones, at 298 K and with r²SCAN's harmonic modes. HSE06's were 8% too low (0.39 eV for each N; a root mean square), which misses our bar of 0.2 eV, DD-PBE0's 8%, r²SCAN's 6% and HISS's 3%. HSE06's changes between metals were off by 22% of the measured changes, within our bar of 50%. In crystalline ZnO, the (0/−1) level's depth under the conduction edge was compared with a measured optical threshold. HSE06's was 45% too shallow (0.95 eV), which misses our bar of 0.3 eV, r²SCAN's 72%, DD-PBE0's 30% and HISS's 27%, though a threshold can overstate a level's depth. There HSE06 puts most of the neutral form's hole on N, as is observed. The level's change between oxides is unchecked. HSE06's gap of amorphous InGaZnO₄ is 21% under measured ones, and DD-PBE0's and HISS's are 8 to 9% over."], "members": [{"member": "In:Ga:Zn = 1:2:0, cooled at 10 K/ps", "note": "Over 15 of 16 sites, with a standard error of about 0.15.", "r²SCAN": 1.0, "HSE06": 1.76, "DD-PBE0": 2.38, "HISS": 2.45, "HSE06, relaxed": 1.78}, {"member": "In:Ga:Zn = 1:2:1, cooled at 10 K/ps", "note": "Over 15 of 16 sites, with a standard error of about 0.11.", "r²SCAN": 0.97, "HSE06": 1.78, "DD-PBE0": 2.42, "HISS": 2.43, "HSE06, relaxed": 1.79}], "agreement": {"margin": 0.21, "all methods": {"on_each_member's_sign": {"agree": 2, "disagree": 0}, "on_each_pair's_order": {"agree": 0, "disagree": 0, "too_close_to_tell": 1}}, "HSE06 against r²SCAN": {"on_each_member's_sign": {"agree": 2, "disagree": 0}, "on_each_pair's_order": {"agree": 0, "disagree": 0, "too_close_to_tell": 1}, "mean_difference": 0.785, "mean_absolute_difference_as_percent_of_the_mean_size": 79.7, "mean_absolute_difference_in_changes_between_members_as_percent_of_their_mean_size": null}, "DD-PBE0 against r²SCAN": {"on_each_member's_sign": {"agree": 2, "disagree": 0}, "on_each_pair's_order": {"agree": 0, "disagree": 0, "too_close_to_tell": 1}, "mean_difference": 1.42, "mean_absolute_difference_as_percent_of_the_mean_size": 143.7, "mean_absolute_difference_in_changes_between_members_as_percent_of_their_mean_size": null}, "HISS against r²SCAN": {"on_each_member's_sign": {"agree": 2, "disagree": 0}, "on_each_pair's_order": {"agree": 0, "disagree": 0, "too_close_to_tell": 1}, "mean_difference": 1.46, "mean_absolute_difference_as_percent_of_the_mean_size": 147.7, "mean_absolute_difference_in_changes_between_members_as_percent_of_their_mean_size": null}, "HSE06, relaxed against r²SCAN": {"on_each_member's_sign": {"agree": 2, "disagree": 0}, "on_each_pair's_order": {"agree": 0, "disagree": 0, "too_close_to_tell": 1}, "mean_difference": 0.8, "mean_absolute_difference_as_percent_of_the_mean_size": 81.2, "mean_absolute_difference_in_changes_between_members_as_percent_of_their_mean_size": null}}}, {"quantity": "the mean over sites of the correlation energy U, which is the second electron's level less the first's, in eV", "methods_and_checks": ["Plane-wave PAW DFT in our DFT code, in periodic amorphous cells of about 72 metal atoms that a learned potential quenched and r²SCAN relaxed. r²SCAN found the structures, and the hybrids are single points there. DD-PBE0 has 1/ε∞ of exact exchange, and HISS is a double range-separated hybrid. Each site is an O that was chosen at random, apart from its cell's others. \"HSE06, relaxed\" is no single point, but has each structure converged again in HSE06. At each charge DFT relaxed starting structures about the site. Where a first round of those gave a form of the wanted sort, with an even number of electrons, a learned potential proposed more. The lowest form of that sort was taken, which needn't be the lowest in the cell. Where hops were searched, it then settled, step by step, into any lower minimum that it reaches with its charge kept, either over less than 0.2 eV or, if that minimum is no hop away, by a way no higher than its lowest hop. The film wasn't annealed about it. At −1 it's the ion N³⁻ at the chosen O's site, or within 2.5 Å of it. At 0 that N has one hole, and at +1 it's bonded to a neighbouring O, wherever the two then lie. A lone N with two holes, or one that is bonded to several O, wasn't searched. A single hole counts as trapped if two atoms have at least 0.45 of its spin in r²SCAN, by Hirshfeld's moments. r²SCAN tends to spread a hole, and to distort the film too little about it. It may find none where a hybrid would, and the hybrids' single points may bind one too weakly. That, or a missed form, would make the correlation energy U too low. A formation energy has the Fermi level at the same method's conduction edge, counts N from ½N₂ and O from ½O₂ at rest, and has Kumagai and Oba's correction for a charge's images. A level (q/q′) is the Fermi level at which those charges' lowest forms tie. Unless they say otherwise, levels are counted from the same method's conduction edge in the perfect cell, with its atoms at rest, so a positive one is in the band. The valence edge is that cell's highest filled level, and a level under it means that the holes would rather be in the band. Two charges' forms may lie at different places, and what is calculated from both then includes the energy of that move. A site that has no such form, as one that traps nothing, has no value. Two sites that lead to one form count once. The methods share their sites, so they can agree on a difference that is only the sites' scatter. At 30 sites of ten such defects in three compositions, r²SCAN's search was repeated with up to twice the starts and other random shakes. Of their 55 forms, 51 kept their energy within 0.05 eV. The other four differed by 0.3 to 0.5 eV (20 to 35% of r²SCAN's mean gap), two each way, so a search can miss a lower form. In cells four times as large, relaxed again in r²SCAN at the lower cutoff and with no new search, 55 formation energies moved by 0.13 eV, and 39 levels by 0.12 (root mean squares; both about 9% of that gap). Those of charged added O, of two holes and of two trapped electrons moved by up to 0.5. At the same structures, 16 r²SCAN levels differed in VASP by 0.04 eV, and 47 formation energies by 0.08 (root mean squares; 3 and 6% of that gap). From each method's conduction edge, 27 two-electron levels of added O, and of N, F or Cl in an O's place, lay on average 0.60 eV higher in r²SCAN than in the RPA with G₀W₀'s edge, and 0.42 higher in HSE06 (20 and 14% of G₀W₀'s gap). DD-PBE0's and HISS's differed from the RPA's by 2 and 4% of it (root mean squares). No energy or level of this defect in an amorphous film was compared with a measurement, so those and their trends with composition are unchecked. In crystals, the enthalpies of making Zn₃N₂, GaN and InN from their metals' oxides and N₂, with O₂ given off, were compared with measured ones, at 298 K and with r²SCAN's harmonic modes. HSE06's were 8% too low (0.39 eV for each N; a root mean square), which misses our bar of 0.2 eV, DD-PBE0's 8%, r²SCAN's 6% and HISS's 3%. HSE06's changes between metals were off by 22% of the measured changes, within our bar of 50%. In crystalline ZnO, the (0/−1) level's depth under the conduction edge was compared with a measured optical threshold. HSE06's was 45% too shallow (0.95 eV), which misses our bar of 0.3 eV, r²SCAN's 72%, DD-PBE0's 30% and HISS's 27%, though a threshold can overstate a level's depth. There HSE06 puts most of the neutral form's hole on N, as is observed. The level's change between oxides is unchecked. HSE06's gap of amorphous InGaZnO₄ is 21% under measured ones, and DD-PBE0's and HISS's are 8 to 9% over."], "members": [{"member": "In:Ga:Zn = 1:2:0, cooled at 10 K/ps", "note": "Over 15 of 16 sites, with a standard error of about 0.26.", "r²SCAN": 0.05, "HSE06": -0.2, "DD-PBE0": -0.15, "HISS": 0.05, "HSE06, relaxed": -0.23}, {"member": "In:Ga:Zn = 1:2:1, cooled at 10 K/ps", "note": "Over 15 of 16 sites, with a standard error of about 0.21.", "r²SCAN": 0.31, "HSE06": 0.04, "DD-PBE0": 0.1, "HISS": 0.35, "HSE06, relaxed": 0.03}], "agreement": {"margin": 0.37, "all methods": {"on_each_member's_sign": {"agree": 0, "disagree": 0, "too_close_to_tell": 2}, "on_each_pair's_order": {"agree": 0, "disagree": 0, "too_close_to_tell": 1}}, "HSE06 against r²SCAN": {"on_each_member's_sign": {"agree": 0, "disagree": 0, "too_close_to_tell": 2}, "on_each_pair's_order": {"agree": 0, "disagree": 0, "too_close_to_tell": 1}, "mean_difference": -0.26, "mean_absolute_difference_as_percent_of_the_mean_size": null, "mean_absolute_difference_in_changes_between_members_as_percent_of_their_mean_size": null}, "DD-PBE0 against r²SCAN": {"on_each_member's_sign": {"agree": 0, "disagree": 0, "too_close_to_tell": 2}, "on_each_pair's_order": {"agree": 0, "disagree": 0, "too_close_to_tell": 1}, "mean_difference": -0.205, "mean_absolute_difference_as_percent_of_the_mean_size": null, "mean_absolute_difference_in_changes_between_members_as_percent_of_their_mean_size": null}, "HISS against r²SCAN": {"on_each_member's_sign": {"agree": 0, "disagree": 0, "too_close_to_tell": 2}, "on_each_pair's_order": {"agree": 0, "disagree": 0, "too_close_to_tell": 1}, "mean_difference": 0.02, "mean_absolute_difference_as_percent_of_the_mean_size": null, "mean_absolute_difference_in_changes_between_members_as_percent_of_their_mean_size": null}, "HSE06, relaxed against r²SCAN": {"on_each_member's_sign": {"agree": 0, "disagree": 0, "too_close_to_tell": 2}, "on_each_pair's_order": {"agree": 0, "disagree": 0, "too_close_to_tell": 1}, "mean_difference": -0.28, "mean_absolute_difference_as_percent_of_the_mean_size": null, "mean_absolute_difference_in_changes_between_members_as_percent_of_their_mean_size": null}}}, {"quantity": "the mean over sites of the formation energy at charge +1, in eV", "methods_and_checks": ["Plane-wave PAW DFT in our DFT code, in periodic amorphous cells of about 72 metal atoms that a learned potential quenched and r²SCAN relaxed. r²SCAN found the structures, and the hybrids are single points there. DD-PBE0 has 1/ε∞ of exact exchange, and HISS is a double range-separated hybrid. Each site is an O that was chosen at random, apart from its cell's others. \"HSE06, relaxed\" is no single point, but has each structure converged again in HSE06. At each charge DFT relaxed starting structures about the site. Where a first round of those gave a form of the wanted sort, with an even number of electrons, a learned potential proposed more. The lowest form of that sort was taken, which needn't be the lowest in the cell. Where hops were searched, it then settled, step by step, into any lower minimum that it reaches with its charge kept, either over less than 0.2 eV or, if that minimum is no hop away, by a way no higher than its lowest hop. The film wasn't annealed about it. At −1 it's the ion N³⁻ at the chosen O's site, or within 2.5 Å of it. At 0 that N has one hole, and at +1 it's bonded to a neighbouring O, wherever the two then lie. A lone N with two holes, or one that is bonded to several O, wasn't searched. A single hole counts as trapped if two atoms have at least 0.45 of its spin in r²SCAN, by Hirshfeld's moments. r²SCAN tends to spread a hole, and to distort the film too little about it. It may find none where a hybrid would, and the hybrids' single points may bind one too weakly. That, or a missed form, would make the correlation energy U too low. A formation energy has the Fermi level at the same method's conduction edge, counts N from ½N₂ and O from ½O₂ at rest, and has Kumagai and Oba's correction for a charge's images. A level (q/q′) is the Fermi level at which those charges' lowest forms tie. Unless they say otherwise, levels are counted from the same method's conduction edge in the perfect cell, with its atoms at rest, so a positive one is in the band. The valence edge is that cell's highest filled level, and a level under it means that the holes would rather be in the band. Two charges' forms may lie at different places, and what is calculated from both then includes the energy of that move. A site that has no such form, as one that traps nothing, has no value. Two sites that lead to one form count once. The methods share their sites, so they can agree on a difference that is only the sites' scatter. At 30 sites of ten such defects in three compositions, r²SCAN's search was repeated with up to twice the starts and other random shakes. Of their 55 forms, 51 kept their energy within 0.05 eV. The other four differed by 0.3 to 0.5 eV (20 to 35% of r²SCAN's mean gap), two each way, so a search can miss a lower form. In cells four times as large, relaxed again in r²SCAN at the lower cutoff and with no new search, 55 formation energies moved by 0.13 eV, and 39 levels by 0.12 (root mean squares; both about 9% of that gap). Those of charged added O, of two holes and of two trapped electrons moved by up to 0.5. At the same structures, 16 r²SCAN levels differed in VASP by 0.04 eV, and 47 formation energies by 0.08 (root mean squares; 3 and 6% of that gap). From each method's conduction edge, 27 two-electron levels of added O, and of N, F or Cl in an O's place, lay on average 0.60 eV higher in r²SCAN than in the RPA with G₀W₀'s edge, and 0.42 higher in HSE06 (20 and 14% of G₀W₀'s gap). DD-PBE0's and HISS's differed from the RPA's by 2 and 4% of it (root mean squares). No energy or level of this defect in an amorphous film was compared with a measurement, so those and their trends with composition are unchecked. In crystals, the enthalpies of making Zn₃N₂, GaN and InN from their metals' oxides and N₂, with O₂ given off, were compared with measured ones, at 298 K and with r²SCAN's harmonic modes. HSE06's were 8% too low (0.39 eV for each N; a root mean square), which misses our bar of 0.2 eV, DD-PBE0's 8%, r²SCAN's 6% and HISS's 3%. HSE06's changes between metals were off by 22% of the measured changes, within our bar of 50%. In crystalline ZnO, the (0/−1) level's depth under the conduction edge was compared with a measured optical threshold. HSE06's was 45% too shallow (0.95 eV), which misses our bar of 0.3 eV, r²SCAN's 72%, DD-PBE0's 30% and HISS's 27%, though a threshold can overstate a level's depth. There HSE06 puts most of the neutral form's hole on N, as is observed. The level's change between oxides is unchecked. HSE06's gap of amorphous InGaZnO₄ is 21% under measured ones, and DD-PBE0's and HISS's are 8 to 9% over."], "members": [{"member": "In:Ga:Zn = 1:2:0, cooled at 10 K/ps", "note": "Over 16 of 16 sites, with a standard error of about 0.12.", "r²SCAN": 5.53, "HSE06": 5.66, "DD-PBE0": 6.14, "HISS": 6.29, "HSE06, relaxed": 5.67}, {"member": "In:Ga:Zn = 1:2:1, cooled at 10 K/ps", "note": "Over 16 of 16 sites, with a standard error of about 0.14.", "r²SCAN": 5.41, "HSE06": 5.57, "DD-PBE0": 6.08, "HISS": 6.25, "HSE06, relaxed": 5.59}], "agreement": {"margin": 0.19, "all methods": {"on_each_member's_sign": {"agree": 2, "disagree": 0}, "on_each_pair's_order": {"agree": 0, "disagree": 0, "too_close_to_tell": 1}}, "HSE06 against r²SCAN": {"on_each_member's_sign": {"agree": 2, "disagree": 0}, "on_each_pair's_order": {"agree": 0, "disagree": 0, "too_close_to_tell": 1}, "mean_difference": 0.145, "mean_absolute_difference_as_percent_of_the_mean_size": 2.7, "mean_absolute_difference_in_changes_between_members_as_percent_of_their_mean_size": null}, "DD-PBE0 against r²SCAN": {"on_each_member's_sign": {"agree": 2, "disagree": 0}, "on_each_pair's_order": {"agree": 0, "disagree": 0, "too_close_to_tell": 1}, "mean_difference": 0.64, "mean_absolute_difference_as_percent_of_the_mean_size": 11.7, "mean_absolute_difference_in_changes_between_members_as_percent_of_their_mean_size": null}, "HISS against r²SCAN": {"on_each_member's_sign": {"agree": 2, "disagree": 0}, "on_each_pair's_order": {"agree": 0, "disagree": 0, "too_close_to_tell": 1}, "mean_difference": 0.8, "mean_absolute_difference_as_percent_of_the_mean_size": 14.6, "mean_absolute_difference_in_changes_between_members_as_percent_of_their_mean_size": null}, "HSE06, relaxed against r²SCAN": {"on_each_member's_sign": {"agree": 2, "disagree": 0}, "on_each_pair's_order": {"agree": 0, "disagree": 0, "too_close_to_tell": 1}, "mean_difference": 0.16, "mean_absolute_difference_as_percent_of_the_mean_size": 2.9, "mean_absolute_difference_in_changes_between_members_as_percent_of_their_mean_size": null}}}, {"quantity": "the mean over sites of the formation energy at charge 0, in eV", "methods_and_checks": ["Plane-wave PAW DFT in our DFT code, in periodic amorphous cells of about 72 metal atoms that a learned potential quenched and r²SCAN relaxed. r²SCAN found the structures, and the hybrids are single points there. DD-PBE0 has 1/ε∞ of exact exchange, and HISS is a double range-separated hybrid. Each site is an O that was chosen at random, apart from its cell's others. \"HSE06, relaxed\" is no single point, but has each structure converged again in HSE06. At each charge DFT relaxed starting structures about the site. Where a first round of those gave a form of the wanted sort, with an even number of electrons, a learned potential proposed more. The lowest form of that sort was taken, which needn't be the lowest in the cell. Where hops were searched, it then settled, step by step, into any lower minimum that it reaches with its charge kept, either over less than 0.2 eV or, if that minimum is no hop away, by a way no higher than its lowest hop. The film wasn't annealed about it. At −1 it's the ion N³⁻ at the chosen O's site, or within 2.5 Å of it. At 0 that N has one hole, and at +1 it's bonded to a neighbouring O, wherever the two then lie. A lone N with two holes, or one that is bonded to several O, wasn't searched. A single hole counts as trapped if two atoms have at least 0.45 of its spin in r²SCAN, by Hirshfeld's moments. r²SCAN tends to spread a hole, and to distort the film too little about it. It may find none where a hybrid would, and the hybrids' single points may bind one too weakly. That, or a missed form, would make the correlation energy U too low. A formation energy has the Fermi level at the same method's conduction edge, counts N from ½N₂ and O from ½O₂ at rest, and has Kumagai and Oba's correction for a charge's images. A level (q/q′) is the Fermi level at which those charges' lowest forms tie. Unless they say otherwise, levels are counted from the same method's conduction edge in the perfect cell, with its atoms at rest, so a positive one is in the band. The valence edge is that cell's highest filled level, and a level under it means that the holes would rather be in the band. Two charges' forms may lie at different places, and what is calculated from both then includes the energy of that move. A site that has no such form, as one that traps nothing, has no value. Two sites that lead to one form count once. The methods share their sites, so they can agree on a difference that is only the sites' scatter. At 30 sites of ten such defects in three compositions, r²SCAN's search was repeated with up to twice the starts and other random shakes. Of their 55 forms, 51 kept their energy within 0.05 eV. The other four differed by 0.3 to 0.5 eV (20 to 35% of r²SCAN's mean gap), two each way, so a search can miss a lower form. In cells four times as large, relaxed again in r²SCAN at the lower cutoff and with no new search, 55 formation energies moved by 0.13 eV, and 39 levels by 0.12 (root mean squares; both about 9% of that gap). Those of charged added O, of two holes and of two trapped electrons moved by up to 0.5. At the same structures, 16 r²SCAN levels differed in VASP by 0.04 eV, and 47 formation energies by 0.08 (root mean squares; 3 and 6% of that gap). From each method's conduction edge, 27 two-electron levels of added O, and of N, F or Cl in an O's place, lay on average 0.60 eV higher in r²SCAN than in the RPA with G₀W₀'s edge, and 0.42 higher in HSE06 (20 and 14% of G₀W₀'s gap). DD-PBE0's and HISS's differed from the RPA's by 2 and 4% of it (root mean squares). No energy or level of this defect in an amorphous film was compared with a measurement, so those and their trends with composition are unchecked. In crystals, the enthalpies of making Zn₃N₂, GaN and InN from their metals' oxides and N₂, with O₂ given off, were compared with measured ones, at 298 K and with r²SCAN's harmonic modes. HSE06's were 8% too low (0.39 eV for each N; a root mean square), which misses our bar of 0.2 eV, DD-PBE0's 8%, r²SCAN's 6% and HISS's 3%. HSE06's changes between metals were off by 22% of the measured changes, within our bar of 50%. In crystalline ZnO, the (0/−1) level's depth under the conduction edge was compared with a measured optical threshold. HSE06's was 45% too shallow (0.95 eV), which misses our bar of 0.3 eV, r²SCAN's 72%, DD-PBE0's 30% and HISS's 27%, though a threshold can overstate a level's depth. There HSE06 puts most of the neutral form's hole on N, as is observed. The level's change between oxides is unchecked. HSE06's gap of amorphous InGaZnO₄ is 21% under measured ones, and DD-PBE0's and HISS's are 8 to 9% over."], "members": [{"member": "In:Ga:Zn = 1:2:0, cooled at 10 K/ps", "note": "Over 16 of 16 sites, with a standard error of about 0.08.", "r²SCAN": 4.64, "HSE06": 4.72, "DD-PBE0": 4.73, "HISS": 4.81, "HSE06, relaxed": 4.71}, {"member": "In:Ga:Zn = 1:2:1, cooled at 10 K/ps", "note": "Over 15 of 16 sites, with a standard error of about 0.05.", "r²SCAN": 4.51, "HSE06": 4.6, "DD-PBE0": 4.62, "HISS": 4.69, "HSE06, relaxed": 4.6}], "agreement": {"margin": 0.12, "all methods": {"on_each_member's_sign": {"agree": 2, "disagree": 0}, "on_each_pair's_order": {"agree": 0, "disagree": 0, "too_close_to_tell": 1}}, "HSE06 against r²SCAN": {"on_each_member's_sign": {"agree": 2, "disagree": 0}, "on_each_pair's_order": {"agree": 0, "disagree": 0, "too_close_to_tell": 1}, "mean_difference": 0.085, "mean_absolute_difference_as_percent_of_the_mean_size": 1.9, "mean_absolute_difference_in_changes_between_members_as_percent_of_their_mean_size": 7.7}, "DD-PBE0 against r²SCAN": {"on_each_member's_sign": {"agree": 2, "disagree": 0}, "on_each_pair's_order": {"agree": 0, "disagree": 0, "too_close_to_tell": 1}, "mean_difference": 0.1, "mean_absolute_difference_as_percent_of_the_mean_size": 2.2, "mean_absolute_difference_in_changes_between_members_as_percent_of_their_mean_size": 15.4}, "HISS against r²SCAN": {"on_each_member's_sign": {"agree": 2, "disagree": 0}, "on_each_pair's_order": {"agree": 0, "disagree": 0, "too_close_to_tell": 1}, "mean_difference": 0.175, "mean_absolute_difference_as_percent_of_the_mean_size": 3.8, "mean_absolute_difference_in_changes_between_members_as_percent_of_their_mean_size": 7.7}, "HSE06, relaxed against r²SCAN": {"on_each_member's_sign": {"agree": 2, "disagree": 0}, "on_each_pair's_order": {"agree": 0, "disagree": 0, "too_close_to_tell": 1}, "mean_difference": 0.08, "mean_absolute_difference_as_percent_of_the_mean_size": 1.7, "mean_absolute_difference_in_changes_between_members_as_percent_of_their_mean_size": 15.4}}}, {"quantity": "the mean over sites of the formation energy at charge −1, in eV", "methods_and_checks": ["Plane-wave PAW DFT in our DFT code, in periodic amorphous cells of about 72 metal atoms that a learned potential quenched and r²SCAN relaxed. r²SCAN found the structures, and the hybrids are single points there. DD-PBE0 has 1/ε∞ of exact exchange, and HISS is a double range-separated hybrid. Each site is an O that was chosen at random, apart from its cell's others. \"HSE06, relaxed\" is no single point, but has each structure converged again in HSE06. At each charge DFT relaxed starting structures about the site. Where a first round of those gave a form of the wanted sort, with an even number of electrons, a learned potential proposed more. The lowest form of that sort was taken, which needn't be the lowest in the cell. Where hops were searched, it then settled, step by step, into any lower minimum that it reaches with its charge kept, either over less than 0.2 eV or, if that minimum is no hop away, by a way no higher than its lowest hop. The film wasn't annealed about it. At −1 it's the ion N³⁻ at the chosen O's site, or within 2.5 Å of it. At 0 that N has one hole, and at +1 it's bonded to a neighbouring O, wherever the two then lie. A lone N with two holes, or one that is bonded to several O, wasn't searched. A single hole counts as trapped if two atoms have at least 0.45 of its spin in r²SCAN, by Hirshfeld's moments. r²SCAN tends to spread a hole, and to distort the film too little about it. It may find none where a hybrid would, and the hybrids' single points may bind one too weakly. That, or a missed form, would make the correlation energy U too low. A formation energy has the Fermi level at the same method's conduction edge, counts N from ½N₂ and O from ½O₂ at rest, and has Kumagai and Oba's correction for a charge's images. A level (q/q′) is the Fermi level at which those charges' lowest forms tie. Unless they say otherwise, levels are counted from the same method's conduction edge in the perfect cell, with its atoms at rest, so a positive one is in the band. The valence edge is that cell's highest filled level, and a level under it means that the holes would rather be in the band. Two charges' forms may lie at different places, and what is calculated from both then includes the energy of that move. A site that has no such form, as one that traps nothing, has no value. Two sites that lead to one form count once. The methods share their sites, so they can agree on a difference that is only the sites' scatter. At 30 sites of ten such defects in three compositions, r²SCAN's search was repeated with up to twice the starts and other random shakes. Of their 55 forms, 51 kept their energy within 0.05 eV. The other four differed by 0.3 to 0.5 eV (20 to 35% of r²SCAN's mean gap), two each way, so a search can miss a lower form. In cells four times as large, relaxed again in r²SCAN at the lower cutoff and with no new search, 55 formation energies moved by 0.13 eV, and 39 levels by 0.12 (root mean squares; both about 9% of that gap). Those of charged added O, of two holes and of two trapped electrons moved by up to 0.5. At the same structures, 16 r²SCAN levels differed in VASP by 0.04 eV, and 47 formation energies by 0.08 (root mean squares; 3 and 6% of that gap). From each method's conduction edge, 27 two-electron levels of added O, and of N, F or Cl in an O's place, lay on average 0.60 eV higher in r²SCAN than in the RPA with G₀W₀'s edge, and 0.42 higher in HSE06 (20 and 14% of G₀W₀'s gap). DD-PBE0's and HISS's differed from the RPA's by 2 and 4% of it (root mean squares). No energy or level of this defect in an amorphous film was compared with a measurement, so those and their trends with composition are unchecked. In crystals, the enthalpies of making Zn₃N₂, GaN and InN from their metals' oxides and N₂, with O₂ given off, were compared with measured ones, at 298 K and with r²SCAN's harmonic modes. HSE06's were 8% too low (0.39 eV for each N; a root mean square), which misses our bar of 0.2 eV, DD-PBE0's 8%, r²SCAN's 6% and HISS's 3%. HSE06's changes between metals were off by 22% of the measured changes, within our bar of 50%. In crystalline ZnO, the (0/−1) level's depth under the conduction edge was compared with a measured optical threshold. HSE06's was 45% too shallow (0.95 eV), which misses our bar of 0.3 eV, r²SCAN's 72%, DD-PBE0's 30% and HISS's 27%, though a threshold can overstate a level's depth. There HSE06 puts most of the neutral form's hole on N, as is observed. The level's change between oxides is unchecked. HSE06's gap of amorphous InGaZnO₄ is 21% under measured ones, and DD-PBE0's and HISS's are 8 to 9% over."], "members": [{"member": "In:Ga:Zn = 1:2:0, cooled at 10 K/ps", "note": "Over 15 of 16 sites, with a standard error of about 0.11.", "r²SCAN": 3.81, "HSE06": 3.57, "DD-PBE0": 3.16, "HISS": 3.37, "HSE06, relaxed": 3.53}, {"member": "In:Ga:Zn = 1:2:1, cooled at 10 K/ps", "note": "Over 16 of 16 sites, with a standard error of about 0.08.", "r²SCAN": 3.89, "HSE06": 3.64, "DD-PBE0": 3.23, "HISS": 3.45, "HSE06, relaxed": 3.6}], "agreement": {"margin": 0.16, "all methods": {"on_each_member's_sign": {"agree": 2, "disagree": 0}, "on_each_pair's_order": {"agree": 0, "disagree": 0, "too_close_to_tell": 1}}, "HSE06 against r²SCAN": {"on_each_member's_sign": {"agree": 2, "disagree": 0}, "on_each_pair's_order": {"agree": 0, "disagree": 0, "too_close_to_tell": 1}, "mean_difference": -0.245, "mean_absolute_difference_as_percent_of_the_mean_size": 6.4, "mean_absolute_difference_in_changes_between_members_as_percent_of_their_mean_size": null}, "DD-PBE0 against r²SCAN": {"on_each_member's_sign": {"agree": 2, "disagree": 0}, "on_each_pair's_order": {"agree": 0, "disagree": 0, "too_close_to_tell": 1}, "mean_difference": -0.655, "mean_absolute_difference_as_percent_of_the_mean_size": 17.0, "mean_absolute_difference_in_changes_between_members_as_percent_of_their_mean_size": null}, "HISS against r²SCAN": {"on_each_member's_sign": {"agree": 2, "disagree": 0}, "on_each_pair's_order": {"agree": 0, "disagree": 0, "too_close_to_tell": 1}, "mean_difference": -0.44, "mean_absolute_difference_as_percent_of_the_mean_size": 11.4, "mean_absolute_difference_in_changes_between_members_as_percent_of_their_mean_size": null}, "HSE06, relaxed against r²SCAN": {"on_each_member's_sign": {"agree": 2, "disagree": 0}, "on_each_pair's_order": {"agree": 0, "disagree": 0, "too_close_to_tell": 1}, "mean_difference": -0.285, "mean_absolute_difference_as_percent_of_the_mean_size": 7.4, "mean_absolute_difference_in_changes_between_members_as_percent_of_their_mean_size": null}}}, {"quantity": "the mean over sites of the energy of filling the same site's vacancy from ½N₂, from charge 0 to −1, with electrons at the conduction edge, in eV", "methods_and_checks": ["Plane-wave PAW DFT in our DFT code, in periodic amorphous cells of about 72 metal atoms that a learned potential quenched and r²SCAN relaxed. r²SCAN found the structures, and the hybrids are single points there. DD-PBE0 has 1/ε∞ of exact exchange, and HISS is a double range-separated hybrid. Each site is an O that was chosen at random, apart from its cell's others. \"HSE06, relaxed\" is no single point, but has each structure converged again in HSE06. At each charge DFT relaxed starting structures about the site. Where a first round of those gave a form of the wanted sort, with an even number of electrons, a learned potential proposed more. The lowest form of that sort was taken, which needn't be the lowest in the cell. Where hops were searched, it then settled, step by step, into any lower minimum that it reaches with its charge kept, either over less than 0.2 eV or, if that minimum is no hop away, by a way no higher than its lowest hop. The film wasn't annealed about it. At −1 it's the ion N³⁻ at the chosen O's site, or within 2.5 Å of it. At 0 that N has one hole, and at +1 it's bonded to a neighbouring O, wherever the two then lie. A lone N with two holes, or one that is bonded to several O, wasn't searched. A single hole counts as trapped if two atoms have at least 0.45 of its spin in r²SCAN, by Hirshfeld's moments. r²SCAN tends to spread a hole, and to distort the film too little about it. It may find none where a hybrid would, and the hybrids' single points may bind one too weakly. That, or a missed form, would make the correlation energy U too low. A formation energy has the Fermi level at the same method's conduction edge, counts N from ½N₂ and O from ½O₂ at rest, and has Kumagai and Oba's correction for a charge's images. A level (q/q′) is the Fermi level at which those charges' lowest forms tie. Unless they say otherwise, levels are counted from the same method's conduction edge in the perfect cell, with its atoms at rest, so a positive one is in the band. The valence edge is that cell's highest filled level, and a level under it means that the holes would rather be in the band. Two charges' forms may lie at different places, and what is calculated from both then includes the energy of that move. A site that has no such form, as one that traps nothing, has no value. Two sites that lead to one form count once. The methods share their sites, so they can agree on a difference that is only the sites' scatter. At 30 sites of ten such defects in three compositions, r²SCAN's search was repeated with up to twice the starts and other random shakes. Of their 55 forms, 51 kept their energy within 0.05 eV. The other four differed by 0.3 to 0.5 eV (20 to 35% of r²SCAN's mean gap), two each way, so a search can miss a lower form. In cells four times as large, relaxed again in r²SCAN at the lower cutoff and with no new search, 55 formation energies moved by 0.13 eV, and 39 levels by 0.12 (root mean squares; both about 9% of that gap). Those of charged added O, of two holes and of two trapped electrons moved by up to 0.5. At the same structures, 16 r²SCAN levels differed in VASP by 0.04 eV, and 47 formation energies by 0.08 (root mean squares; 3 and 6% of that gap). From each method's conduction edge, 27 two-electron levels of added O, and of N, F or Cl in an O's place, lay on average 0.60 eV higher in r²SCAN than in the RPA with G₀W₀'s edge, and 0.42 higher in HSE06 (20 and 14% of G₀W₀'s gap). DD-PBE0's and HISS's differed from the RPA's by 2 and 4% of it (root mean squares). No energy or level of this defect in an amorphous film was compared with a measurement, so those and their trends with composition are unchecked. In crystals, the enthalpies of making Zn₃N₂, GaN and InN from their metals' oxides and N₂, with O₂ given off, were compared with measured ones, at 298 K and with r²SCAN's harmonic modes. HSE06's were 8% too low (0.39 eV for each N; a root mean square), which misses our bar of 0.2 eV, DD-PBE0's 8%, r²SCAN's 6% and HISS's 3%. HSE06's changes between metals were off by 22% of the measured changes, within our bar of 50%. In crystalline ZnO, the (0/−1) level's depth under the conduction edge was compared with a measured optical threshold. HSE06's was 45% too shallow (0.95 eV), which misses our bar of 0.3 eV, r²SCAN's 72%, DD-PBE0's 30% and HISS's 27%, though a threshold can overstate a level's depth. There HSE06 puts most of the neutral form's hole on N, as is observed. The level's change between oxides is unchecked. HSE06's gap of amorphous InGaZnO₄ is 21% under measured ones, and DD-PBE0's and HISS's are 8 to 9% over."], "members": [{"member": "In:Ga:Zn = 1:2:0, cooled at 10 K/ps", "note": "Over 15 of 16 sites, with a standard error of about 0.19.", "r²SCAN": -0.1, "HSE06": -0.15, "DD-PBE0": -0.63, "HISS": -0.79, "HSE06, relaxed": -0.18}, {"member": "In:Ga:Zn = 1:2:1, cooled at 10 K/ps", "note": "Over 12 of 16 sites, with a standard error of about 0.11. Those that have it needn't be typical.", "r²SCAN": 0.18, "HSE06": 0.12, "DD-PBE0": -0.37, "HISS": -0.47, "HSE06, relaxed": 0.08}], "agreement": {"margin": 0.26, "all methods": {"on_each_member's_sign": {"agree": 0, "disagree": 0, "too_close_to_tell": 2}, "on_each_pair's_order": {"agree": 0, "disagree": 0, "too_close_to_tell": 1}}, "HSE06 against r²SCAN": {"on_each_member's_sign": {"agree": 0, "disagree": 0, "too_close_to_tell": 2}, "on_each_pair's_order": {"agree": 1, "disagree": 0}, "mean_difference": -0.055, "mean_absolute_difference_as_percent_of_the_mean_size": null, "mean_absolute_difference_in_changes_between_members_as_percent_of_their_mean_size": 3.6}, "DD-PBE0 against r²SCAN": {"on_each_member's_sign": {"agree": 0, "disagree": 0, "too_close_to_tell": 2}, "on_each_pair's_order": {"agree": 0, "disagree": 0, "too_close_to_tell": 1}, "mean_difference": -0.54, "mean_absolute_difference_as_percent_of_the_mean_size": null, "mean_absolute_difference_in_changes_between_members_as_percent_of_their_mean_size": 7.1}, "HISS against r²SCAN": {"on_each_member's_sign": {"agree": 0, "disagree": 0, "too_close_to_tell": 2}, "on_each_pair's_order": {"agree": 1, "disagree": 0}, "mean_difference": -0.67, "mean_absolute_difference_as_percent_of_the_mean_size": null, "mean_absolute_difference_in_changes_between_members_as_percent_of_their_mean_size": 14.3}, "HSE06, relaxed against r²SCAN": {"on_each_member's_sign": {"agree": 0, "disagree": 0, "too_close_to_tell": 2}, "on_each_pair's_order": {"agree": 0, "disagree": 0, "too_close_to_tell": 1}, "mean_difference": -0.09, "mean_absolute_difference_as_percent_of_the_mean_size": null, "mean_absolute_difference_in_changes_between_members_as_percent_of_their_mean_size": 7.1}}}, {"quantity": "the mean over sites of the energy of filling the same site's vacancy from ½N₂, from charge +2 to −1, with electrons at the conduction edge, in eV", "methods_and_checks": ["Plane-wave PAW DFT in our DFT code, in periodic amorphous cells of about 72 metal atoms that a learned potential quenched and r²SCAN relaxed. r²SCAN found the structures, and the hybrids are single points there. DD-PBE0 has 1/ε∞ of exact exchange, and HISS is a double range-separated hybrid. Each site is an O that was chosen at random, apart from its cell's others. \"HSE06, relaxed\" is no single point, but has each structure converged again in HSE06. At each charge DFT relaxed starting structures about the site. Where a first round of those gave a form of the wanted sort, with an even number of electrons, a learned potential proposed more. The lowest form of that sort was taken, which needn't be the lowest in the cell. Where hops were searched, it then settled, step by step, into any lower minimum that it reaches with its charge kept, either over less than 0.2 eV or, if that minimum is no hop away, by a way no higher than its lowest hop. The film wasn't annealed about it. At −1 it's the ion N³⁻ at the chosen O's site, or within 2.5 Å of it. At 0 that N has one hole, and at +1 it's bonded to a neighbouring O, wherever the two then lie. A lone N with two holes, or one that is bonded to several O, wasn't searched. A single hole counts as trapped if two atoms have at least 0.45 of its spin in r²SCAN, by Hirshfeld's moments. r²SCAN tends to spread a hole, and to distort the film too little about it. It may find none where a hybrid would, and the hybrids' single points may bind one too weakly. That, or a missed form, would make the correlation energy U too low. A formation energy has the Fermi level at the same method's conduction edge, counts N from ½N₂ and O from ½O₂ at rest, and has Kumagai and Oba's correction for a charge's images. A level (q/q′) is the Fermi level at which those charges' lowest forms tie. Unless they say otherwise, levels are counted from the same method's conduction edge in the perfect cell, with its atoms at rest, so a positive one is in the band. The valence edge is that cell's highest filled level, and a level under it means that the holes would rather be in the band. Two charges' forms may lie at different places, and what is calculated from both then includes the energy of that move. A site that has no such form, as one that traps nothing, has no value. Two sites that lead to one form count once. The methods share their sites, so they can agree on a difference that is only the sites' scatter. At 30 sites of ten such defects in three compositions, r²SCAN's search was repeated with up to twice the starts and other random shakes. Of their 55 forms, 51 kept their energy within 0.05 eV. The other four differed by 0.3 to 0.5 eV (20 to 35% of r²SCAN's mean gap), two each way, so a search can miss a lower form. In cells four times as large, relaxed again in r²SCAN at the lower cutoff and with no new search, 55 formation energies moved by 0.13 eV, and 39 levels by 0.12 (root mean squares; both about 9% of that gap). Those of charged added O, of two holes and of two trapped electrons moved by up to 0.5. At the same structures, 16 r²SCAN levels differed in VASP by 0.04 eV, and 47 formation energies by 0.08 (root mean squares; 3 and 6% of that gap). From each method's conduction edge, 27 two-electron levels of added O, and of N, F or Cl in an O's place, lay on average 0.60 eV higher in r²SCAN than in the RPA with G₀W₀'s edge, and 0.42 higher in HSE06 (20 and 14% of G₀W₀'s gap). DD-PBE0's and HISS's differed from the RPA's by 2 and 4% of it (root mean squares). No energy or level of this defect in an amorphous film was compared with a measurement, so those and their trends with composition are unchecked. In crystals, the enthalpies of making Zn₃N₂, GaN and InN from their metals' oxides and N₂, with O₂ given off, were compared with measured ones, at 298 K and with r²SCAN's harmonic modes. HSE06's were 8% too low (0.39 eV for each N; a root mean square), which misses our bar of 0.2 eV, DD-PBE0's 8%, r²SCAN's 6% and HISS's 3%. HSE06's changes between metals were off by 22% of the measured changes, within our bar of 50%. In crystalline ZnO, the (0/−1) level's depth under the conduction edge was compared with a measured optical threshold. HSE06's was 45% too shallow (0.95 eV), which misses our bar of 0.3 eV, r²SCAN's 72%, DD-PBE0's 30% and HISS's 27%, though a threshold can overstate a level's depth. There HSE06 puts most of the neutral form's hole on N, as is observed. The level's change between oxides is unchecked. HSE06's gap of amorphous InGaZnO₄ is 21% under measured ones, and DD-PBE0's and HISS's are 8 to 9% over."], "members": [{"member": "In:Ga:Zn = 1:2:0, cooled at 10 K/ps", "note": "Over 15 of 16 sites, with a standard error of about 0.25.", "r²SCAN": -0.06, "HSE06": -0.51, "DD-PBE0": -1.84, "HISS": -1.8, "HSE06, relaxed": -0.6}, {"member": "In:Ga:Zn = 1:2:1, cooled at 10 K/ps", "note": "Over 12 of 16 sites, with a standard error of about 0.17. Those that have it needn't be typical.", "r²SCAN": 0.27, "HSE06": -0.22, "DD-PBE0": -1.58, "HISS": -1.46, "HSE06, relaxed": -0.33}], "agreement": {"margin": 0.35, "all methods": {"on_each_member's_sign": {"agree": 0, "disagree": 0, "too_close_to_tell": 2}, "on_each_pair's_order": {"agree": 0, "disagree": 0, "too_close_to_tell": 1}}, "HSE06 against r²SCAN": {"on_each_member's_sign": {"agree": 0, "disagree": 0, "too_close_to_tell": 2}, "on_each_pair's_order": {"agree": 0, "disagree": 0, "too_close_to_tell": 1}, "mean_difference": -0.47, "mean_absolute_difference_as_percent_of_the_mean_size": null, "mean_absolute_difference_in_changes_between_members_as_percent_of_their_mean_size": null}, "DD-PBE0 against r²SCAN": {"on_each_member's_sign": {"agree": 0, "disagree": 0, "too_close_to_tell": 2}, "on_each_pair's_order": {"agree": 0, "disagree": 0, "too_close_to_tell": 1}, "mean_difference": -1.81, "mean_absolute_difference_as_percent_of_the_mean_size": null, "mean_absolute_difference_in_changes_between_members_as_percent_of_their_mean_size": null}, "HISS against r²SCAN": {"on_each_member's_sign": {"agree": 0, "disagree": 0, "too_close_to_tell": 2}, "on_each_pair's_order": {"agree": 0, "disagree": 0, "too_close_to_tell": 1}, "mean_difference": -1.73, "mean_absolute_difference_as_percent_of_the_mean_size": null, "mean_absolute_difference_in_changes_between_members_as_percent_of_their_mean_size": null}, "HSE06, relaxed against r²SCAN": {"on_each_member's_sign": {"agree": 0, "disagree": 0, "too_close_to_tell": 2}, "on_each_pair's_order": {"agree": 0, "disagree": 0, "too_close_to_tell": 1}, "mean_difference": -0.57, "mean_absolute_difference_as_percent_of_the_mean_size": null, "mean_absolute_difference_in_changes_between_members_as_percent_of_their_mean_size": null}}}]}